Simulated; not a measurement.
{"series": "Mg through openings in monolayer h-BN", "what_changes": "the opening", "about": "These values are gathered from the members' own records, and the series may have further members that aren't given here. A pair of members is compared in the methods that have both. The methods disagree on it if two put it in opposite orders, each by more than any stated margin, and it's otherwise too close to tell if one is within that margin. Signs are counted likewise. A percentage is null where the mean size is within the margin. Agreement between methods doesn't show that they're right.", "quantities": [{"quantity": "the barrier for one neutral atom to pass through, from where it lands on the upper face (0 where it falls into the opening; a low one can hide a deep trap, as it leaves out the energy to get away), in eV", "methods_and_checks": ["Plane-wave PAW DFT in our DFT code, on a neutral, free-standing sheet. r²SCAN+rVV10 (in TaS₂ and NbS₂, rev-vdW-DF2) relaxed the minima and paths, which the learned potential PET-MAD-S 1.6 proposed, and the other functionals are single points at its structures. The barriers are unchecked, as we found no measured one for a metal's passage through a known opening. Against related measurements, mostly on supported sheets or bulk crystals, r²SCAN+rVV10 missed two of our marks. Taking a top under the free atom's energy plus 0.3 eV as passable, it gave 4 of 5 reported outcomes (3 of them inferred with DFT's help), but not the only one that was blocked, Au at bilayer silica. For K on graphene it gave a binding 46% (0.46 eV) stronger, and a height just over 7% lower, than those on graphite, against marks of 25% and 7%. It met our marks on 6 bond lengths in graphene's holes (1.2% off on average; 4 are EXAFS fits of N-doped carbon powders) and on adatoms' sites and magnetism (5 of 6 right, but not Co's site). The search can miss a lower path or minimum. A second one, with other random starts and twice the effort, moved 5 of 58 random cases' barriers by over 0.1 eV: one down by 0.4 eV (53%), and four up by 8 to 14%. Another learned potential led DFT to a barrier over 0.1 eV lower in 2 of 27 (by 4 to 5%), and to such a deeper minimum in 1 of 28 (by 7% of its binding). Cells about twice as large moved 10 barriers by 0.05 eV on average (1.5% of their mean, but 45% of the smallest), and their binding energies by up to 7%, though the cases that depend most on the k-mesh weren't among them. In 4 cases VASP, on the same structures, differed by up to 0.02 eV in the barrier (at most 8%) and up to 0.13 eV in the binding energy (29% of that one)."], "members": [{"member": "a 21.8° tilt boundary of pentagons and heptagons, with B–B bonds", "r²SCAN+rVV10": 4.59, "HSE06+rVV10": 4.86, "rev-vdW-DF2": 4.82, "RPBE": 4.74}, {"member": "a 21.8° tilt boundary of pentagons and heptagons, with N–N bonds", "note": "The highest hop stays outside the sheet, on one face, so the crossing itself is easier than the barrier.", "r²SCAN+rVV10": 1.72, "HSE06+rVV10": 2.14, "rev-vdW-DF2": 1.83, "RPBE": 1.88}, {"member": "no defect", "r²SCAN+rVV10": 6.58, "HSE06+rVV10": 6.97, "rev-vdW-DF2": 6.8, "RPBE": 6.69}, {"member": "a single B vacancy", "note": "In r²SCAN+rVV10 the opening holds the atom 6.0 eV more tightly than the perfect sheet does, so getting away costs more than passing.", "r²SCAN+rVV10": 1.27, "HSE06+rVV10": 1.35, "rev-vdW-DF2": 1.27, "RPBE": 1.28}, {"member": "a single B vacancy whose 3 rim atoms are replaced by O", "r²SCAN+rVV10": 2.62, "HSE06+rVV10": 2.91, "rev-vdW-DF2": 2.7, "RPBE": 2.77}, {"member": "a single N vacancy", "r²SCAN+rVV10": 3.08, "HSE06+rVV10": 3.35, "rev-vdW-DF2": 3.4, "RPBE": 3.47}, {"member": "a divacancy", "note": "In r²SCAN+rVV10 the opening holds the atom 5.7 eV more tightly than the perfect sheet does, so getting away costs more than passing.", "r²SCAN+rVV10": 0.19, "HSE06+rVV10": 0.18, "rev-vdW-DF2": 0.25, "RPBE": 0.29}, {"member": "a four-atom hole (one B and its three neighbours)", "note": "In r²SCAN+rVV10 the cell's moment is 0 μB at the upper landing and 2 at the top, so the barrier assumes that the spin changes freely on the way.", "r²SCAN+rVV10": 0.48, "HSE06+rVV10": 0.77, "rev-vdW-DF2": 1.01, "RPBE": 1.05}, {"member": "a four-atom hole (one N and its three neighbours)", "note": "From above the atom relaxes as far as it does from below, so no barrier was found on the way in. What holds it back is the depth of its minimum. In r²SCAN+rVV10 the opening holds the atom 6.5 eV more tightly than the perfect sheet does, so getting away costs more than passing.", "r²SCAN+rVV10": 0.0}, {"member": "a four-atom hole (one N and its three neighbours) whose 6 rim atoms are replaced by O", "note": "At the top an electronic state lies 0.07 eV under the one that the band followed. Its energy is given, though the structure isn't that state's own saddle.", "r²SCAN+rVV10": 0.92, "HSE06+rVV10": 1.02, "rev-vdW-DF2": 0.92, "RPBE": 1.3}, {"member": "a four-atom hole (one N and its three neighbours) whose 6 rim atoms each carry one H", "r²SCAN+rVV10": 1.8, "HSE06+rVV10": 1.91, "rev-vdW-DF2": 1.88, "RPBE": 2.01}, {"member": "a six-atom hole (one ring)", "note": "From above the atom relaxes as far as it does from below, so no barrier was found on the way in. What holds it back is the depth of its minimum. In r²SCAN+rVV10 the opening holds the atom 3.9 eV more tightly than the perfect sheet does, so getting away costs more than passing.", "r²SCAN+rVV10": 0.0}, {"member": "a six-atom hole (one ring) whose 6 rim atoms each carry one H", "r²SCAN+rVV10": 1.9, "HSE06+rVV10": 2.07, "rev-vdW-DF2": 1.91, "RPBE": 1.86}], "agreement": {"margin": 0.1, "all methods": {"on_each_member's_sign": {"agree": 11, "disagree": 0}, "on_each_pair's_order": {"agree": 50, "disagree": 2, "too_close_to_tell": 3}}, "HSE06+rVV10 against r²SCAN+rVV10": {"on_each_member's_sign": {"agree": 11, "disagree": 0}, "on_each_pair's_order": {"agree": 52, "disagree": 0, "too_close_to_tell": 3}, "mean_difference": 0.216, "mean_absolute_difference_as_percent_of_the_mean_size": 9.5, "mean_absolute_difference_in_changes_between_members_as_percent_of_their_mean_size": 7.7}, "rev-vdW-DF2 against r²SCAN+rVV10": {"on_each_member's_sign": {"agree": 11, "disagree": 0}, "on_each_pair's_order": {"agree": 51, "disagree": 0, "too_close_to_tell": 4}, "mean_difference": 0.149, "mean_absolute_difference_as_percent_of_the_mean_size": 6.5, "mean_absolute_difference_in_changes_between_members_as_percent_of_their_mean_size": 8.6}, "RPBE against r²SCAN+rVV10": {"on_each_member's_sign": {"agree": 11, "disagree": 0}, "on_each_pair's_order": {"agree": 51, "disagree": 0, "too_close_to_tell": 4}, "mean_difference": 0.199, "mean_absolute_difference_as_percent_of_the_mean_size": 9.0, "mean_absolute_difference_in_changes_between_members_as_percent_of_their_mean_size": 9.7}}}, {"quantity": "the atom's binding energy in the deepest minimum that was found at the opening with the sheet's atoms in their places, from the free atom (positive where it binds), in eV", "methods_and_checks": ["Plane-wave PAW DFT in our DFT code, on a neutral, free-standing sheet. r²SCAN+rVV10 (in TaS₂ and NbS₂, rev-vdW-DF2) relaxed the minima and paths, which the learned potential PET-MAD-S 1.6 proposed, and the other functionals are single points at its structures. The barriers are unchecked, as we found no measured one for a metal's passage through a known opening. Against related measurements, mostly on supported sheets or bulk crystals, r²SCAN+rVV10 missed two of our marks. Taking a top under the free atom's energy plus 0.3 eV as passable, it gave 4 of 5 reported outcomes (3 of them inferred with DFT's help), but not the only one that was blocked, Au at bilayer silica. For K on graphene it gave a binding 46% (0.46 eV) stronger, and a height just over 7% lower, than those on graphite, against marks of 25% and 7%. It met our marks on 6 bond lengths in graphene's holes (1.2% off on average; 4 are EXAFS fits of N-doped carbon powders) and on adatoms' sites and magnetism (5 of 6 right, but not Co's site). The search can miss a lower path or minimum. A second one, with other random starts and twice the effort, moved 5 of 58 random cases' barriers by over 0.1 eV: one down by 0.4 eV (53%), and four up by 8 to 14%. Another learned potential led DFT to a barrier over 0.1 eV lower in 2 of 27 (by 4 to 5%), and to such a deeper minimum in 1 of 28 (by 7% of its binding). Cells about twice as large moved 10 barriers by 0.05 eV on average (1.5% of their mean, but 45% of the smallest), and their binding energies by up to 7%, though the cases that depend most on the k-mesh weren't among them. In 4 cases VASP, on the same structures, differed by up to 0.02 eV in the barrier (at most 8%) and up to 0.13 eV in the binding energy (29% of that one)."], "members": [{"member": "a 21.8° tilt boundary of pentagons and heptagons, with B–B bonds", "r²SCAN+rVV10": 0.24, "HSE06+rVV10": 0.23, "rev-vdW-DF2": 0.24, "RPBE": 0.01}, {"member": "a 21.8° tilt boundary of pentagons and heptagons, with N–N bonds", "r²SCAN+rVV10": 0.51, "HSE06+rVV10": 0.04, "rev-vdW-DF2": 0.16, "RPBE": 0.15}, {"member": "no defect", "r²SCAN+rVV10": 0.14, "HSE06+rVV10": 0.16, "rev-vdW-DF2": 0.15, "RPBE": -0.05}, {"member": "a single B vacancy", "r²SCAN+rVV10": 6.13, "HSE06+rVV10": 6.0, "rev-vdW-DF2": 5.96, "RPBE": 5.56}, {"member": "a single B vacancy whose 3 rim atoms are replaced by O", "r²SCAN+rVV10": 0.17, "HSE06+rVV10": 0.19, "rev-vdW-DF2": 0.17, "RPBE": -0.09}, {"member": "a single N vacancy", "r²SCAN+rVV10": 0.66, "HSE06+rVV10": 0.65, "rev-vdW-DF2": 0.55, "RPBE": 0.33}, {"member": "a divacancy", "r²SCAN+rVV10": 5.81, "HSE06+rVV10": 5.82, "rev-vdW-DF2": 5.31, "RPBE": 4.89}, {"member": "a four-atom hole (one B and its three neighbours)", "r²SCAN+rVV10": 0.24, "HSE06+rVV10": 0.23, "rev-vdW-DF2": 0.2, "RPBE": -0.05}, {"member": "a four-atom hole (one N and its three neighbours)", "r²SCAN+rVV10": 6.63, "HSE06+rVV10": 6.03, "rev-vdW-DF2": 5.21, "RPBE": 4.6}, {"member": "a four-atom hole (one N and its three neighbours) whose 6 rim atoms are replaced by O", "note": "At the top an electronic state lies 0.07 eV under the one that the band followed. Its energy is given, though the structure isn't that state's own saddle.", "r²SCAN+rVV10": 0.21, "HSE06+rVV10": 0.23, "rev-vdW-DF2": 0.2, "RPBE": -0.05}, {"member": "a four-atom hole (one N and its three neighbours) whose 6 rim atoms each carry one H", "r²SCAN+rVV10": 0.19, "HSE06+rVV10": 0.21, "rev-vdW-DF2": 0.19, "RPBE": -0.04}, {"member": "a six-atom hole (one ring)", "r²SCAN+rVV10": 4.05, "HSE06+rVV10": 3.76, "rev-vdW-DF2": 3.51, "RPBE": 3.25}, {"member": "a six-atom hole (one ring) whose 6 rim atoms each carry one H", "r²SCAN+rVV10": 0.16, "HSE06+rVV10": 0.17, "rev-vdW-DF2": 0.15, "RPBE": -0.06}], "agreement": {"margin": 0.1, "all methods": {"on_each_member's_sign": {"agree": 5, "disagree": 0, "too_close_to_tell": 8}, "on_each_pair's_order": {"agree": 48, "disagree": 9, "too_close_to_tell": 21}}, "HSE06+rVV10 against r²SCAN+rVV10": {"on_each_member's_sign": {"agree": 12, "disagree": 0, "too_close_to_tell": 1}, "on_each_pair's_order": {"agree": 49, "disagree": 7, "too_close_to_tell": 22}, "mean_difference": -0.109, "mean_absolute_difference_as_percent_of_the_mean_size": 6.4, "mean_absolute_difference_in_changes_between_members_as_percent_of_their_mean_size": 7.6}, "rev-vdW-DF2 against r²SCAN+rVV10": {"on_each_member's_sign": {"agree": 13, "disagree": 0}, "on_each_pair's_order": {"agree": 48, "disagree": 1, "too_close_to_tell": 29}, "mean_difference": -0.242, "mean_absolute_difference_as_percent_of_the_mean_size": 12.6, "mean_absolute_difference_in_changes_between_members_as_percent_of_their_mean_size": 14.2}, "RPBE against r²SCAN+rVV10": {"on_each_member's_sign": {"agree": 6, "disagree": 0, "too_close_to_tell": 7}, "on_each_pair's_order": {"agree": 55, "disagree": 2, "too_close_to_tell": 21}, "mean_difference": -0.515, "mean_absolute_difference_as_percent_of_the_mean_size": 26.6, "mean_absolute_difference_in_changes_between_members_as_percent_of_their_mean_size": 17.4}}}]}